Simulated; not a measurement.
{"formula": "ZnSnP2", "space_group": "I-42d", "property": "the optical frequencies, with the atoms that move in each", "method": {"name": "lattice dynamics at Γ, starting from the crystal as relaxed in MS2", "program": "VASP 6.6.1", "run_in": "MS2", "as_run": ["VASP calculated the vibrations at Γ from displacements in MS2, for the relaxed crystal."], "in_general": "The harmonic frequencies at the zone centre of the primitive cell are calculated in the ground state's own method and magnetic order, for a metal or an insulator. They leave out the longitudinal shift, anharmonicity and the rest of the zone, so they can't show that a crystal is stable. Against 15 or more crystals' measurements, r²SCAN's and HSE06's highest frequency was typically 2 or 3% off, more if soft. Our DFT code gives the force constants, or VASP the forces on displaced atoms, from which our own scripts take them. The scripts impose the crystal's symmetry and the acoustic sum rule, and find the modes."}, "notes": ["VASP calculated the vibrations at Γ from displacements in MS2, for the relaxed crystal."], "values": {"lowest_optical_vibration_at_Γ_in_cm⁻¹": 81, "highest_vibration_at_Γ_without_the_longitudinal_shift_in_cm⁻¹": 354}, "structure": {"cell": {"a": 5.66, "c": 11.36}, "sites": [["Zn", "4a", 0, 0, 0], ["Sn", "4b", 0, 0, 0.5], ["P", "8d", 0.2261, 0.25, 0.125]], "relaxed_in": "MS2", "starting_structure": "a calculated one from the Materials Project"}, "notes_on_the_results": {"notes": ["Optical vibrations at Γ in cm⁻¹, each with the element that has the largest share of its kinetic energy: 81 (×2, 50% Sn), 98 (51% Zn), 102 (49% Sn), 113 (×2, 47% Zn), 174 (×2, 67% Zn), 201 (56% Zn), 301 (100% P), 303 (100% P), 314 (×2, 77% P), 317 (73% P), 325 (×2, 81% P), 331 (×2, 85% P), 334 (100% P), 352 (89% P), 354 (89% P). In a polar crystal these are the transverse frequencies.", "Each element's frequency in cm⁻¹, if one of its atoms moved in every primitive cell, all in step, with the other atoms held, as a root mean square over sites and directions: Zn 168, Sn 160 and P 304. The root mean square of all the frequencies at Γ, with the three acoustic ones as zero, is 244 cm⁻¹."]}, "run_times": {"this_calculation": ["VASP, MS2 forces in one displaced cell for Γ phonons, 12 runs (8 atoms, 147 k-points): 2.4 to 6.9 min each on 16 vCPUs, summing to 49 min."]}}